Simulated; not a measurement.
{"material": "amorphous SiO₂/largely crystalline HfO₂ with an oxide layer of 75% Ho and 25% Ge", "family": "dipole layers between amorphous silica and largely crystalline hafnia", "design": {"dopant": "Ho", "codopant": "Ge", "share": 25}, "added_cations_1e14_per_cm2": {"Ge": 1.81, "Ho": 5.44}, "method": "Learned potentials made this structure. NEP89 quenched the two films, and PET-MAD relaxed them, and then, with every mass set to 25 u, melted the middle of the stack at 5000 K, held it at 3200 K for 4.5 ps, cooled it to 1400 K in 9 ps and then to 100 K, and relaxed it. r²SCAN in our DFT code at 500 eV (PAW, Γ point, dipole correction) then relaxed it for up to 12 steps, towards 0.12 eV/Å. Atoms tagged 0 stayed where the potentials put them, and those tagged 2 moved as one body. The undoped stacks' and crystalline oxides' values were calculated beforehand in our DFT code, with the same PAW files. A threshold shift is the vacuum step of a blank, which is the same stack with a layer of HfO₂, less this stack's. The learned potential is poor for open 4f shells, so it melted Y in place of Ho, and only the DFT relaxation tells the two apart. There Ho is trivalent, with its 4f electrons held in the core, so their levels are left out of the gap.", "check_against_measurements": "This method missed its check: for six elements, differences between mean shifts were 0.32 V off, where 0.25 was allowed and predicting no change gives 0.44. That supports a large change's direction, and not its size. The other quantities are unchecked. No measured shift was compared for Ge. No measured shift was compared for Ho.", "limits": "There is no silicon channel, gate metal or fixed charge, and the layer was put at the interface by hand. The potentials have no explicit long-range electrostatics. PET-MAD's energies favour large dipoles more than r²SCAN's do, so it probably exaggerates differences between layers. The slab's free faces can set its gap. The melt's height is fixed by an assumed volume for each oxide, which the added thickness mostly repeats.", "note": "This is one small glass. Its step scatters from glass to glass by 0.6 to 1.2 V, depending on the layer, so only the mean of many is a prediction. A state's shares are as our DFT code divides it among the atoms, and another division would give other shares.", "caution": "Some of these results are doubtful; see the notes after them.", "zero_of_the_shifts": "The blank only adds HfO₂ to HfO₂, which should shift nothing, yet its vacuum step lies 0.26 ± 0.05 V from that of the stack with no layer, for an unknown cause. So the zero of these shifts is unsure by about that much, and those from the blank were mostly more negative than the measured ones.", "threshold_shift_of_all_cells_V": {"mean": -0.332, "standard_error": 0.077, "cells": 127, "mean_from_the_stack_with_no_layer": -0.067}, "r2SCAN": {"vacuum_step_hafnia_less_silica_eV": -0.173, "slab_gap_eV": 3.758, "highest_filled_state_shares": {"O": 0.96, "Si": 0.0, "Hf": 0.04, "Ge": 0.0, "Ho": 0.0}, "lowest_empty_state_shares": {"O": 0.43, "Si": 0.01, "Hf": 0.52, "Ge": 0.01, "Ho": 0.03}, "threshold_shift_V": -1.682, "largest_force_left_eV_per_angstrom": 0.081, "dopants": {"Ge": {"effective_coordination_number": 4.44, "oxygen_bond_angstrom": 1.804, "share_of_its_oxygens_on_Si": 0.0, "share_of_its_oxygens_on_Hf": 0.78}, "Ho": {"effective_coordination_number": 5.3, "oxygen_bond_angstrom": 2.252, "share_of_its_oxygens_on_Si": 0.35, "share_of_its_oxygens_on_Hf": 0.57}}, "Si_O_Si_bridges": 44, "oxygens_on_one_Si": 9, "O_O_bonds": 0}, "structure_from_the_learned_potentials": {"cell_angstrom": [10.5, 10.5, 29.0], "elements": "O O O O O O O O O O Si O O Si O Si O Si Si Si O O Si O Si Si O O O O O O O O O Si Si Si Si O O O O Si Si Si Si O O O O O O Si O Si Si Si O Si Si O O O Si O O O O O O O Hf O O Hf O O O Hf Hf O Hf O Hf Hf Hf Hf O Hf O O Hf O O O Hf Hf Hf O O O O O O O O O O O O Hf Hf O Hf Hf O O O Hf O O Hf O O O O O Hf O O O O O O Hf O O Hf O O O O Hf O O Ge O Ho O O Ho Ho O Ge Ho Ho Ho O O O O O O O", "tags": "000000101001100110010111001110000001011111110011010100101011101010111111111211222211112211212122112222211112221211221211111121212122122122112222111111111111111111111", "positions_angstrom": [[5.554, 1.892, 6.165], [6.562, 4.452, 5.657], [10.26, 9.547, 7.603], [0.335, 1.472, 8.721], [4.855, 10.169, 7.53], [3.696, 0.195, 5.189], [9.006, 6.72, 15.789], [0.95, 10.071, 5.276], [2.632, 9.22, 11.62], [6.982, 8.707, 7.631], [5.445, 3.518, 6.459], [3.567, 7.946, 13.66], [4.502, 1.2, 11.632], [2.313, 3.588, 6.093], [0.058, 5.784, 7.868], [3.751, 6.717, 9.512], [5.671, 5.706, 12.793], [0.138, 5.9, 6.254], [1.889, 1.726, 8.325], [3.906, 8.399, 12.152], [4.656, 7.613, 8.435], [2.175, 6.937, 9.092], [1.269, 6.275, 17.023], [8.143, 3.807, 9.467], [2.177, 0.62, 5.649], [10.296, 10.442, 8.931], [7.277, 3.9, 11.902], [1.847, 1.136, 12.219], [6.492, 1.286, 10.069], [8.821, 9.131, 5.572], [3.919, 3.954, 6.001], [5.776, 3.847, 8.049], [0.394, 7.495, 5.904], [2.238, 0.575, 7.257], [6.264, 9.827, 5.389], [5.654, 0.131, 11.072], [7.304, 8.705, 6.017], [3.285, 2.027, 12.294], [0.859, 5.981, 9.272], [4.748, 3.19, 16.691], [8.772, 10.466, 9.489], [6.385, 5.605, 10.118], [4.072, 7.238, 11.024], [2.802, 3.847, 10.061], [7.601, 5.665, 6.099], [6.919, 4.729, 8.853], [7.949, 0.815, 10.577], [5.158, 9.445, 12.341], [7.612, 5.646, 7.722], [3.822, 5.04, 9.555], [9.173, 5.46, 5.653], [0.263, 9.744, 12.868], [2.057, 3.175, 7.64], [10.387, 9.056, 6.06], [0.728, 9.97, 10.183], [5.102, 0.3, 6.045], [6.798, 5.476, 11.719], [5.566, 8.991, 8.395], [1.347, 4.531, 9.846], [1.314, 10.101, 11.692], [8.572, 3.496, 11.01], [7.103, 7.134, 5.562], [8.163, 6.404, 11.912], [1.957, 2.213, 5.227], [9.742, 6.003, 11.773], [1.336, 4.87, 5.743], [5.524, 9.479, 9.918], [9.804, 4.377, 11.575], [3.037, 3.537, 11.664], [10.379, 6.63, 10.403], [2.806, 2.213, 9.611], [7.254, 10.457, 11.82], [5.325, 9.852, 17.752], [8.955, 1.938, 11.182], [0.092, 6.864, 17.945], [1.336, 7.119, 22.279], [7.627, 4.216, 14.844], [5.679, 6.81, 15.539], [8.336, 5.753, 23.754], [10.087, 4.454, 23.383], [4.839, 1.87, 22.282], [4.839, 5.75, 23.751], [10.181, 6.019, 19.699], [3.152, 3.164, 18.87], [10.305, 2.769, 19.63], [7.304, 7.574, 16.428], [6.585, 9.702, 23.381], [6.589, 4.457, 23.382], [3.398, 5.39, 14.977], [1.232, 0.274, 17.197], [6.585, 8.23, 21.989], [4.469, 6.82, 20.012], [1.336, 1.868, 22.283], [5.271, 4.521, 19.21], [1.335, 8.559, 23.804], [8.334, 0.501, 23.758], [3.014, 8.135, 19.122], [8.075, 1.119, 18.103], [10.084, 9.704, 23.382], [3.087, 2.98, 21.997], [10.087, 2.98, 21.995], [8.333, 8.56, 23.801], [4.84, 3.31, 23.808], [1.525, 7.027, 20.171], [1.767, 9.741, 18.882], [4.33, 9.631, 19.555], [4.787, 1.889, 20.158], [4.833, 0.501, 23.753], [10.087, 8.23, 21.992], [3.086, 8.231, 21.991], [0.805, 4.864, 16.404], [8.336, 7.118, 22.276], [3.052, 5.016, 19.724], [3.544, 2.421, 13.85], [4.836, 7.118, 22.277], [3.088, 4.454, 23.384], [1.112, 4.444, 19.935], [1.337, 5.749, 23.752], [6.155, 7.949, 18.196], [3.7, 7.288, 15.472], [2.031, 1.277, 15.648], [1.38, 1.704, 20.218], [4.085, 1.58, 15.694], [0.052, 3.254, 14.367], [8.337, 3.311, 23.808], [7.86, 8.75, 14.806], [10.084, 5.701, 21.796], [5.993, 2.017, 14.589], [8.337, 1.867, 22.283], [0.117, 9.94, 15.85], [1.336, 3.308, 23.811], [3.079, 0.452, 21.797], [8.206, 2.477, 16.669], [3.086, 5.703, 21.797], [10.082, 0.452, 21.798], [3.133, 0.871, 19.704], [4.836, 8.558, 23.805], [6.584, 0.452, 21.797], [6.466, 6.275, 19.325], [8.507, 1.882, 19.948], [1.333, 0.5, 23.756], [6.588, 5.702, 21.794], [6.589, 2.981, 21.994], [3.085, 9.705, 23.382], [7.328, 5.788, 17.595], [5.095, 10.282, 15.711], [4.926, 2.896, 18.516], [1.551, 7.244, 15.727], [1.354, 4.824, 14.224], [10.312, 1.47, 18.001], [0.089, 6.406, 13.103], [6.655, 10.256, 14.003], [5.408, 4.611, 14.598], [8.492, 1.156, 14.218], [7.66, 2.483, 14.965], [9.034, 4.7, 16.591], [10.036, 8.198, 14.553], [0.276, 1.192, 14.17], [6.076, 1.44, 18.122], [7.465, 9.867, 17.405], [3.524, 0.795, 17.643], [8.32, 6.792, 20.099], [3.71, 8.481, 17.217], [2.652, 6.173, 17.966], [9.388, 4.368, 18.794]]}, "structure_after_r2SCAN": {"cell_angstrom": [10.5, 10.5, 29.0], "elements": "O O O O O O O O O O Si O O Si O Si O Si Si Si O O Si O Si Si O O O O O O O O O Si Si Si Si O O O O Si Si Si Si O O O O O O Si O Si Si Si O Si Si O O O Si O O O O O O O Hf O O Hf O O O Hf Hf O Hf O Hf Hf Hf Hf O Hf O O Hf O O O Hf Hf Hf O O O O O O O O O O O O Hf Hf O Hf Hf O O O Hf O O Hf O O O O O Hf O O O O O O Hf O O Hf O O O O Hf O O Ge O Ho O O Ho Ho O Ge Ho Ho Ho O O O O O O O", "tags": "000000101001100110010111001110000001011111110011010100101011101010111111111211222211112211212122112222211112221211221211111121212122122122112222111111111111111111111", "positions_angstrom": [[5.554, 1.892, 6.165], [6.562, 4.452, 5.657], [10.26, 9.547, 7.603], [0.335, 1.472, 8.721], [4.855, 10.169, 7.53], [3.696, 0.195, 5.189], [9.156, 6.338, 15.578], [0.95, 10.071, 5.276], [2.718, 9.205, 11.48], [6.982, 8.707, 7.631], [5.445, 3.518, 6.459], [3.573, 7.864, 13.563], [4.476, 1.161, 11.589], [2.313, 3.588, 6.093], [0.058, 5.784, 7.868], [3.766, 6.687, 9.495], [5.676, 5.52, 12.774], [0.138, 5.9, 6.254], [1.889, 1.726, 8.325], [3.936, 8.354, 12.089], [4.656, 7.613, 8.435], [2.187, 6.911, 9.088], [1.388, 6.005, 16.802], [8.145, 3.76, 9.394], [2.177, 0.62, 5.649], [10.296, 10.442, 8.931], [7.301, 3.78, 11.822], [1.834, 1.048, 12.195], [6.482, 1.262, 10.065], [8.821, 9.131, 5.572], [3.919, 3.954, 6.001], [5.776, 3.847, 8.049], [0.394, 7.495, 5.904], [2.238, 0.575, 7.257], [6.264, 9.827, 5.389], [5.654, 0.104, 11.069], [7.304, 8.705, 6.017], [3.256, 1.954, 12.266], [0.867, 5.964, 9.262], [4.856, 2.824, 16.481], [8.757, 10.418, 9.429], [6.431, 5.588, 10.135], [4.12, 7.17, 11.002], [2.798, 3.826, 10.056], [7.601, 5.665, 6.099], [6.919, 4.729, 8.853], [7.937, 0.745, 10.53], [5.176, 9.401, 12.314], [7.612, 5.646, 7.722], [3.834, 5.004, 9.561], [9.173, 5.46, 5.653], [0.35, 9.536, 12.794], [2.057, 3.175, 7.64], [10.387, 9.056, 6.06], [0.736, 9.933, 10.144], [5.102, 0.3, 6.045], [6.837, 5.362, 11.732], [5.566, 8.991, 8.395], [1.356, 4.511, 9.819], [1.358, 10.004, 11.635], [8.587, 3.398, 10.919], [7.103, 7.134, 5.562], [8.227, 6.252, 11.971], [1.957, 2.213, 5.227], [9.798, 5.847, 11.746], [1.336, 4.87, 5.743], [5.509, 9.465, 9.91], [9.845, 4.237, 11.48], [2.937, 3.482, 11.674], [10.371, 6.57, 10.395], [2.822, 2.199, 9.597], [7.266, 10.361, 11.748], [5.484, 9.452, 17.566], [8.972, 1.847, 11.104], [0.196, 6.524, 17.748], [1.481, 6.644, 22.034], [7.619, 3.889, 14.675], [5.753, 6.465, 15.4], [8.481, 5.278, 23.51], [10.231, 3.978, 23.139], [4.983, 1.394, 22.037], [4.983, 5.275, 23.506], [10.325, 5.576, 19.448], [3.282, 2.764, 18.64], [10.447, 2.36, 19.404], [7.447, 7.161, 16.234], [6.729, 9.227, 23.136], [6.734, 3.982, 23.137], [3.426, 5.167, 14.786], [1.355, -0.125, 17.016], [6.73, 7.755, 21.744], [4.618, 6.4, 19.78], [1.48, 1.393, 22.038], [5.419, 4.119, 18.97], [1.48, 8.084, 23.559], [8.479, 0.025, 23.514], [3.169, 7.728, 18.954], [8.213, 0.743, 17.864], [10.229, 9.229, 23.137], [3.232, 2.504, 21.753], [10.231, 2.505, 21.751], [8.478, 8.084, 23.556], [4.984, 2.835, 23.564], [1.686, 6.567, 19.94], [1.912, 9.325, 18.669], [4.487, 9.239, 19.356], [4.935, 1.474, 19.921], [4.978, 0.025, 23.509], [10.231, 7.754, 21.747], [3.231, 7.756, 21.747], [0.963, 4.629, 16.095], [8.48, 6.643, 22.032], [3.173, 4.616, 19.482], [3.54, 2.375, 13.811], [4.98, 6.643, 22.032], [3.232, 3.978, 23.139], [1.259, 4.014, 19.72], [1.482, 5.274, 23.507], [6.349, 7.555, 18.009], [3.801, 7.034, 15.298], [2.137, 0.842, 15.424], [1.508, 1.264, 19.966], [4.183, 1.203, 15.516], [0.014, 2.967, 14.342], [8.482, 2.836, 23.564], [7.998, 8.357, 14.617], [10.228, 5.226, 21.552], [6.024, 1.641, 14.374], [8.481, 1.392, 22.039], [0.136, 9.63, 15.715], [1.48, 2.832, 23.567], [3.224, -0.023, 21.552], [8.29, 2.121, 16.448], [3.231, 5.228, 21.553], [10.227, -0.024, 21.554], [3.276, 0.462, 19.486], [4.981, 8.083, 23.56], [6.728, -0.023, 21.553], [6.63, 5.853, 19.087], [8.644, 1.473, 19.714], [1.478, 0.024, 23.511], [6.733, 5.227, 21.549], [6.734, 2.506, 21.75], [3.23, 9.23, 23.137], [7.498, 5.366, 17.361], [5.213, 9.896, 15.523], [5.058, 2.499, 18.307], [1.676, 7.116, 15.635], [1.483, 4.405, 13.975], [10.438, 1.098, 17.756], [0.254, 6.129, 13.026], [6.788, 9.894, 13.909], [5.398, 4.292, 14.513], [8.535, 0.812, 14.083], [7.673, 2.16, 14.773], [9.222, 4.293, 16.282], [10.172, 7.873, 14.452], [0.268, 0.89, 14.144], [6.211, 1.059, 17.881], [7.604, 9.494, 17.172], [3.656, 0.406, 17.42], [8.473, 6.328, 19.871], [3.904, 8.1, 17.073], [2.765, 5.82, 17.741], [9.596, 3.945, 18.473]]}, "notes_on_the_results": {"known_limit": "Where our DFT code holds a lanthanide's 4f shell in the core, it uses pslibrary's PAW files with an added f projector. That projector was set by agreement with VASP, so a repeat in VASP isn't wholly independent. "}, "run_times": ["melt and quench of 2 cells with the learned potential PET-MAD, 64 runs (165 atoms): 2,125 to 6,753 s each on 4 vCPUs (AMD EPYC, Intel Xeon).", "r²SCAN relaxation in our DFT code, 128 runs (165 atoms): 125 to 867 s each on 16 vCPUs (AMD EPYC, Intel Xeon).", "HSE06 single point in our DFT code, 4 runs (165 atoms): 452 to 1,089 s each on 16 vCPUs (AMD EPYC, Intel Xeon)."]}